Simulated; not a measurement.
{"formula": "CuAl3As2Se2", "space_group": "P-4m2", "property": "point defect", "of": {"defect": "Se vacancy"}, "method": {"name": "HSE06 supercell at one k-point, with the atoms held where r²SCAN left them after a search in PBEsol, and corrected for its size", "program": "VASP 6.6.1, with our DFT code for the band gap and the permittivities, and pydefect 0.10.1 for the correction", "known_error": "Seven anion vacancies' levels were 0.5 eV from measured ones on average."}, "notes": ["Charges from +2 to −2 were calculated, in a supercell of 64 atoms whose images lie 11.2 Å apart. There, at one mean-value k-point, away from Γ, VASP relaxed 14 defect structures with PBEsol, and then, with r²SCAN, the best at each charge that the defect held. A relaxation stops, often at its first step in the second functional, once it is predicted to gain under 4 meV more in the first or 8 meV in the second, and that gain is counted. One that runs out of steps may have up to 50 meV left. The size correction (after Kumagai and Oba) uses a static permittivity of 9.4 to 9.7 by axis.", "Only the nearest neighbours are listed, so longer bonds may be left out.", "The remaining notes are on the crystal's structure and ground state.", "r²SCAN puts Cu's and Ag's filled d levels too high, so such a compound's gap is typically 0.6 to 1.1 eV too narrow, and can close."], "values": {"host_band_gap_eV": 2.03, "stable_charges": [2, 0, -1, -2], "transition_levels": [{"charges": "+2/0", "above_valence_band_eV": 0.53, "below_conduction_band_eV": 1.5}, {"charges": "0/-1", "above_valence_band_eV": 0.86, "below_conduction_band_eV": 1.17}, {"charges": "-1/-2", "above_valence_band_eV": 1.55, "below_conduction_band_eV": 0.48}]}, "structure": {"cell": {"a": 3.972, "c": 11.271}, "sites": [["Cu", "1a", 0, 0, 0], ["Al", "1d", 0, 0, 0.5], ["Al", "2f", 0.5, 0.5, 0.2469], ["As", "2g", 0, 0.5, 0.3728], ["Se", "2g", 0, 0.5, 0.8779]], "relaxed_in": "r²SCAN", "starting_structure": "a calculated one, made by putting other elements into a structure from the Materials Project or the Crystallography Open Database and relaxing it with the learned potential PET-OMat"}, "ground_state": {"method": "r²SCAN", "program": "our DFT code", "energy_above_hull_meV_per_atom": 10, "magnetic_order": "none"}, "notes_on_the_results": {"notes": ["VASP then ran HSE06 on five of the defect's structures and on the perfect cell, with the atoms held. Those are the states that were stable in r²SCAN or might become so, and the hybrid hasn't tested any other charge. The valence-band top is the perfect cell's highest level, moved by r²SCAN's step from its k-point to the true top, and the gap of 2.0 eV is HSE06's by our DFT code.", "As the Fermi level rises through the gap, the defect's charge goes from +2 to 0, then −1, then −2. (+2/0) lies 0.53 eV above the valence-band top and 1.50 eV below the conduction-band bottom. It takes more than one electron at once (negative U), and there the charge +1 lies 0.51 eV higher. (0/−1) lies 0.86 eV above the valence-band top and 1.17 eV below the conduction-band bottom. (−1/−2) lies 1.55 eV above the valence-band top and 0.48 eV below the conduction-band bottom.", "Counting from the valence-band top, the study from r²SCAN's energies, in the same gap, has (+2/0) at 0.49 eV; (0/−1) at 0.59 eV; (−1/−2) at 1.61 eV.", "At a charge of +2, its 2 nearest Cu (at first 2.42 Å away) move about 0.6 Å outwards, and its 2 nearest Al (at first 2.43 Å away) move about 0.6 Å outwards. At a charge of 0, its 2 nearest Cu (at first 2.42 Å away) move about 0.5 Å outwards, and its 2 nearest Al (at first 2.43 Å away) move about 0.4 Å inwards. At a charge of −1, with one unpaired electron and 64% of the atoms' spin on two Al and two Cu, one Cu atom nearby moves 1.3 Å towards the site, and then has 1 Cu at 2.38 Å, 1 Se at 2.56 Å and 2 Al at 2.60 to 2.66 Å, while one other Cu atom moves 1.3 Å towards the site. At a charge of −2, one Cu atom nearby moves 1.6 Å towards the site, and then has 1 Cu at 2.31 Å, 2 Al at 2.50 Å and 1 Se at 2.56 Å, while one other Cu atom moves 1.6 Å towards the site."]}, "run_times": {"this_property": ["Our DFT code, r²SCAN single point (8 atoms, 50 k-points): 8 s on 4 vCPUs (AMD EPYC).", "Our DFT code, HSE06 single point with band energies (8 atoms, 147 k-points, bands at 3 k-points): 88 s on 16 vCPUs (AMD EPYC).", "Our DFT code, r²SCAN single point with band energies (8 atoms, 150 k-points, bands at 4 k-points): 13 s on 4 vCPUs (AMD EPYC).", "Our DFT code, r²SCAN DFPT Γ-point phonons, permittivity and Born charges with their ground state (8 atoms, 128 k-points, further k-points of its own for the field's response): 41 s on 16 vCPUs (AMD EPYC).", "pydefect, finite-size charge corrections, 18 runs: 2 to 3 s each on 4 vCPUs, summing to 40 s.", "Its runs, timed or not, include those on the perfect crystal, and the semilocal search for the defect's structures."]}}